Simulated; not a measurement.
{"formula": "Na3GeSe3", "space_group": "P2_1/c", "property": "effective masses", "method": {"name": "r²SCAN+rVV10 without spin–orbit coupling or phonons, as the bare bands' conductivity masses, averaged over each edge's carriers at 300 K", "program": "The DFT code and BoltzTraP2 26.3.1", "known_error": "In our tests against HSE06 with spin–orbit coupling, r²SCAN's mean masses were 8% off for the electrons of 12 semiconductors and 13% off for the holes of nine, which were mostly too light."}, "notes": ["A carrier's mass is the harmonic mean over directions.", "The distance to the next band is the least at one k-point, among the states within 0.1 eV of the edge.", "Coordinates of k are in the reciprocal axes of the conventional cell.", "The remaining notes are on the crystal's structure and ground state.", "The gap in r²SCAN+rVV10 is typically 20 to 30% too narrow, by our tests."], "caution": "The crystal's structure or ground state is in some doubt; see the notes after the results.", "values": {"electron_mass_mₑ": 0.95, "electron_masses_by_direction_mₑ": {"along b": 0.69, "at 11° from the normal to the bc plane": 0.83, "at 11° from c": 1.9}, "electron_density_of_states_mass_mₑ": 1.5, "effective_density_of_conduction_states_at_300_K_per_cm3": 4.8e+19, "conduction_bottom_at": "near k = (0.09, 0, −0.26)", "distance_to_the_next_conduction_band_eV": 0.19, "hole_mass_mₑ": 1.1, "hole_masses_by_direction_mₑ": {"at 15° from a": 0.61, "along b": 1.6, "at 15° from the normal to the ab plane": 2.5}, "hole_density_of_states_mass_mₑ": 1.7, "effective_density_of_valence_states_at_300_K_per_cm3": 5.4e+19, "valence_top_at": "zone-boundary point k = (0.5, 0, 0)", "distance_to_the_next_valence_band_eV": 0.1}, "structure": {"cell": {"a": 8.354, "b": 11.822, "c": 8.163, "beta": 119.55}, "sites": [["Na", "4e", 0.0028, 0.1632, 0.0216], ["Na", "4e", 0.2313, 0.063, 0.517], ["Na", "4e", 0.4656, 0.7241, 0.2088], ["Ge", "4e", 0.3407, 0.0092, 0.9635], ["Se", "4e", 0.161, 0.6211, 0.2253], ["Se", "4e", 0.2516, 0.1975, 0.8661], ["Se", "4e", 0.3335, 0.5316, 0.7411]], "relaxed_in": "r²SCAN+rVV10", "starting_structure": "a calculated one from the Materials Project"}, "ground_state": {"method": "r²SCAN+rVV10", "program": "dft", "energy_above_hull_meV_per_atom": 0, "magnetic_order": "none"}, "notes_on_the_results": {"notes": ["The remaining notes are on the crystal's structure and ground state.", "Learned potentials relaxed some other structures of this formula and put them higher, and DFT didn't calculate them, so one may still be lower."]}, "run_times": {"this_property": ["r²SCAN+rVV10 single point with band energies, 7 runs (28 atoms, 20 k-points): from 9 s (bands at 1 k-point) to 94 s (bands at 320 k-points) on 16 vCPUs (AMD EPYC), summing to 6.2 min.", "BoltzTraP2, band interpolation and Boltzmann transport (28 atoms, 7 bands, 522 irreducible k-points): 11 s on 4 vCPUs (AMD EPYC).", "Together these used 1.7 vCPU-hours."]}}